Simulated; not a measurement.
{"formula": "Au2(Se2O5)(SeO3)2", "space_group": "C2/c", "property": "point defect", "of": {"defect": "interstitial Cu"}, "method": {"name": "HSE06 supercell at one k-point, with the atoms held where r²SCAN left them after a search in PBEsol, and corrected for its size", "program": "VASP 6.6.1, with our DFT code for the band gap and the permittivities, and pydefect 0.10.1 for the correction"}, "notes": ["Charges from +3 to −1 were calculated, in a supercell of 102 atoms whose images lie 12.0 Å apart. There, at one mean-value k-point, away from Γ, VASP relaxed 13 defect structures with PBEsol, and then, with r²SCAN, the best at each charge that the defect held. A relaxation stops, often at its first step in the second functional, once it is predicted to gain under 4 meV more in the first or 8 meV in the second, and that gain is counted. One that runs out of steps may have up to 50 meV left. The size correction (after Kumagai and Oba) uses a static permittivity of 5.4 to 10.7 by axis.", "Where Cu has a partly filled d or f shell, its levels are less sure, since its structures and spins come from semilocal functionals, and a hybrid too can misplace such a shell.", "Each charge's spin was chosen at a k-point that splits degenerate levels, and in PBEsol unless another came close there, so a higher one may be the true one. Only its likeliest places were calculated, so a lower one may have been missed. Only the nearest neighbours are listed, so longer bonds may be left out.", "The remaining notes are on the crystal's structure and ground state.", "In our tests on compounds of Rh, Ir, Pd, Pt or Au with oxygen or a halogen, the gap in r²SCAN was typically 30 to 50% narrower than HSE06's, which may itself be too wide."], "caution": "Some of these results are doubtful; see the notes after them.", "structure": {"cell": {"a": 20.503, "b": 4.189, "c": 13.412, "beta": 115.25}, "sites": [["Au", "4a", 0, 0, 0], ["Au", "4c", 0.25, 0.25, 0], ["Se", "8f", 0.0757, 0.2509, 0.2486], ["Se", "8f", 0.1675, 0.2377, 0.5877], ["O", "4e", 0, 0.0173, 0.25], ["O", "8f", 0.0342, 0.3575, 0.1096], ["O", "8f", 0.0966, 0.0102, 0.499], ["O", "8f", 0.1285, 0.0451, 0.7537], ["O", "8f", 0.1772, 0.4122, 0.4777], ["O", "8f", 0.2337, 0.0501, 0.1243]], "relaxed_in": "r²SCAN", "starting_structure": "a measured one from the Crystallography Open Database"}, "values": {"host_band_gap_eV": 2.98, "stable_charges": [2, 1, 0, -1], "transition_levels": [{"charges": "+2/+1", "above_valence_band_eV": 1.1, "below_conduction_band_eV": 1.88}, {"charges": "+1/0", "above_valence_band_eV": 2.11, "below_conduction_band_eV": 0.87}, {"charges": "0/-1", "above_valence_band_eV": 2.92, "below_conduction_band_eV": 0.06}]}, "ground_state": {"method": "r²SCAN", "program": "our DFT code", "energy_above_hull_meV_per_atom": 0, "magnetic_order": "none"}, "notes_on_the_results": {"notes": ["VASP then ran HSE06 on five of the defect's structures and on the perfect cell, with the atoms held. Those are the states that were stable in r²SCAN or might become so, with any other spin that lay lowest in PBEsol but that neither of the two could hold, and the hybrid hasn't tested any other charge. The valence-band top is the perfect cell's highest level, moved by r²SCAN's step from its k-point to the true top, and the gap of 3.0 eV is HSE06's by our DFT code. These values leave out spin–orbit coupling, which widens the ground state's gap by 0.05 eV.", "As the Fermi level rises through the gap, the defect's charge goes from +2 to +1, then 0, then −1. (+2/+1) lies 1.10 eV above the valence-band top and 1.88 eV below the conduction-band bottom. (+1/0) lies 2.11 eV above the valence-band top and 0.87 eV below the conduction-band bottom. (0/−1) lies 2.92 eV above the valence-band top and 0.06 eV below the conduction-band bottom.", "Counting from the valence-band top, the study from r²SCAN's energies, in the same gap, has (+2/+1) at 0.98 eV; (+1/0) at 2.16 eV.", "At a charge of +1, it has 4 O at 2.08 to 2.20 Å. At a charge of 0, with one unpaired electron and 58% of the atoms' spin on one Au, it has 4 O at 2.03 to 2.14 Å. At a charge of +2, with one unpaired electron and 73% of the atoms' spin on one Cu, it has 4 O at 1.96 to 2.08 Å. At a charge of −1, with two unpaired electrons and 58% of the atoms' spin on two Au, it has 3 O at 2.00 to 2.15 Å and 1 Se at 2.38 Å.", "The level (0/−1) lies so near the conduction-band bottom that the charge −1 may not be stable. In the study in r²SCAN, the last electron at a charge of −1 is bound hardly more deeply, if at all, than one that traps itself in the perfect crystal, which gains 0.47 eV with its self-interaction avoided. So it may belong or pass to the host, and that charge may not be stable. HSE06 often makes so wide a gap too narrow, by a few tenths of an eV or, in the widest, by over 2 eV, so levels may lie further from one edge or both than is given, and one just inside the true gap may be missed."], "on_the_method": {"known_error": "This sort of defect wasn't checked systematically, but donors' levels deeper than 0.1 eV were 0.3 eV from measured ones on average, and anion vacancies' 0.5 eV."}}, "run_times": {"this_property": ["Our DFT code, r²SCAN single point (34 atoms, 24 k-points): 18 s on 4 vCPUs (AMD EPYC).", "Our DFT code, HSE06 single point with band energies (34 atoms, 24 k-points, bands at 3 k-points): 4.2 min on 32 vCPUs (AMD EPYC).", "Our DFT code, r²SCAN single point with band energies (34 atoms, 48 k-points, bands at 4 k-points): 16 s on 16 vCPUs (AMD EPYC).", "Our DFT code, r²SCAN DFPT Γ-point phonons, permittivity and Born charges with their ground state (34 atoms, 40 k-points, further k-points of its own for the field's response): 3.6 min on 16 vCPUs (AMD EPYC).", "pydefect, finite-size charge corrections, 19 runs: 2 to 4 s each on 4 vCPUs, summing to 48 s.", "Its runs, timed or not, include those on the perfect crystal, and the semilocal search for the defect's structures."]}}